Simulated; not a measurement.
{"formula": "Ba4Si2Te5Se3", "space_group": "P1", "property": "surface energy and band edges", "of": {"face": "(1 0 0)", "terminations": ["Se (out of TeSe), with Ba2SiTe2 at 1.83 Å and 2 Se at 3.61 Å beneath it as cut", "Te (out of TeSe), with Ba2SiTe2 at 1.94 Å beneath it as cut"]}, "method": {"name": "r²SCAN+rVV10 on a slab, with HSE06 for the band edges that are marked so", "program": "dft", "known_error": "In our tests on ten faces, ionisation energies were on average 0.4 eV off in HSE06 and 0.8 in r²SCAN, and up to 1.1 and 1.7 too low (MgO), and seven faces' affinities 0.3 and 0.4 eV off on average, and up to 0.9 and 1.2; the surface energy is untested."}, "notes": ["The cut shares one plane's atoms unevenly between the two sides, and a face that ends in a whole plane can have very different values.", "The cut breaks 9.1 Ba–Te (3.44 to 3.87 Å) and 3.0 Ba–Se (3.36 to 3.37 Å) bonds per nm², for the two new faces together.", "The slab's two sides differ, so its energy and stress are their means, and any pair of numbers is in the order of the terminations.", "The slab is bare and stoichiometric. A learned potential (PET-OMat) chose its cut and starting positions, from which r²SCAN+rVV10 relaxed it, with its middle held. A reconstruction may have been missed.", "The remaining notes are on the crystal's structure and ground state.", "The gap in r²SCAN+rVV10 is typically 20 to 30% too narrow, by our tests.", "With spin–orbit coupling a gap in r²SCAN+rVV10 is usually too narrow, so it needn't be nearer the real one than the gap without."], "structure": {"cell": {"a": 7.277, "b": 7.364, "c": 9.447, "alpha": 71.27, "beta": 89.91, "gamma": 89.97}, "sites": [["Ba", "1a", 0, 0, 0], ["Ba", "1a", 0.0003, 0.9572, 0.5092], ["Ba", "1a", 0.4804, 0.4639, 0.3772], ["Ba", "1a", 0.4864, 0.4251, 0.9035], ["Si", "1a", 0.487, 0.0049, 0.7416], ["Si", "1a", 0.9902, 0.4149, 0.1545], ["Te", "1a", 0.4928, 0.8086, 0.5677], ["Te", "1a", 0.494, 0.8429, 0.0202], ["Te", "1a", 0.754, 0.2279, 0.6791], ["Te", "1a", 0.9918, 0.6124, 0.3273], ["Te", "1a", 0.9946, 0.5866, 0.8785], ["Se", "1a", 0.2387, 0.216, 0.2095], ["Se", "1a", 0.2412, 0.2033, 0.6866], ["Se", "1a", 0.7433, 0.2169, 0.2097]], "relaxed_in": "r²SCAN+rVV10", "starting_structure": "a guess, made by putting other elements into another crystal's structure, and relaxing or resizing it with learned potentials", "slab": {"atoms": 42, "thickness_A": 21.8, "surface_cell": {"a": 7.36, "b": 9.45, "gamma": 71.3}}}, "values": {"mean_surface_energy_J_per_m2": 0.4, "ionisation_energy_eV": [5.31, 5.5], "electron_affinity_eV": [3.54, 3.73], "ionisation_energy_hse06_eV": [5.53, 5.72], "electron_affinity_hse06_eV": [3.35, 3.54], "mean_tensile_surface_stress_averaged_over_directions_N_per_m": 0.2, "outer_atoms_move_out_from_slab_middle_A": [{"Se": -0.16}, {"Te": 0.07}]}, "ground_state": {"method": "r²SCAN+rVV10", "program": "dft", "energy_above_hull_meV_per_atom": 7, "magnetic_order": "none"}, "notes_on_the_results": {"notes": ["The values leave out spin–orbit coupling, which takes the crystal's gap from 1.77 to 1.63 eV, and can move both band edges.", "Another cut of this face gives 0.44 J/m², as the mean of its two sides."]}, "run_times": {"this_property": ["The learned potential PET-OMat, first guess at the structure, which DFT may not use (14 atoms): 13 s on 4 vCPUs (AMD EPYC).", "The learned potential PET-OMat, screening and relaxations of candidate slabs, 3 runs (at most 128 atoms): from 46 s (1 face) to 6.7 min (15 faces) on 16 vCPUs (AMD EPYC), summing to 8.9 min.", "r²SCAN+rVV10 single point, 18 runs: from 7 s (28 atoms, 4 k-points, cell with vacuum) to 81 s (42 atoms, 9 k-points, cell with vacuum) on 16 vCPUs, summing to 11 min.", "r²SCAN+rVV10 single point (14 atoms, 3×3×3 k-mesh): 35 s on 4 vCPUs (Intel Xeon).", "r²SCAN+rVV10 relaxation in a fixed cell, 8 runs (cell with vacuum): from 15 s (28 atoms, 6 k-points, 4 steps) to 2.0 min (42 atoms, 6 k-points, 6 steps) on 16 vCPUs, summing to 5.7 min.", "r²SCAN+rVV10 single point with band energies, 4 runs (42 atoms, 9 k-points, cell with vacuum): from 62 s (bands at 17 k-points) to 3.1 min (bands at 20 k-points) on 16 vCPUs, summing to 7.8 min.", "r²SCAN+rVV10 single point with band energies, 2 runs (14 atoms, bands at 1 k-point): 31 s (18 k-points) and 35 s (24 k-points) on 4 vCPUs (Intel Xeon).", "HSE06 single point with band energies (14 atoms, 24 k-points, bands at 2 k-points): 47 s on 32 vCPUs (Intel Xeon).", "HSE06 single point, 4 runs (28 atoms, 4 k-points, cell with vacuum): 58 to 76 s each on 16 vCPUs (Intel Xeon), summing to 4.5 min.", "Together these used 11 vCPU-hours.", "These runs were for 4 cuts of its faces together."]}}